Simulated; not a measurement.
{"formula": "SrO", "space_group": "Fm-3m", "property": "an insulator's quasiparticle gap, as photoemission measures it", "method": {"name": "G₀W₀, starting from the crystal as relaxed in r²SCAN", "program": "dft", "settings": {"start": "r²SCAN"}, "as_run": ["G₀W₀ from r²SCAN, by the DFT code, on the structure that r²SCAN relaxed in the DFT code, with the screening's full dependence on frequency and without spin–orbit coupling or phonons."], "by_quantity": ["band gap, least direct gap: G₀W₀ from r²SCAN"], "in_general": "One step of many-body perturbation theory corrects a starting functional's band edges for screened exchange and correlation. Excitons, phonons and spin–orbit coupling, which usually lower absorption edges, are left out. Started from r²SCAN it averaged 0.1 eV above 24 simple solids' measured gaps, and started from HSE06 0.3, scattering by 0.2. From r²SCAN, shallow filled d levels left gaps too narrow, by 1.4 eV in CuCl and 0.5 in ZnO, probably partly because our basis is incomplete. The DFT code calculates the quasiparticle levels. Our own scripts extrapolate them in plane waves and k-points, interpolate the corrections onto the crystal's denser bands, and for heavy atoms may estimate spin–orbit coupling from its effect in r²SCAN."}, "notes": ["G₀W₀ from r²SCAN, by the DFT code, on the structure that r²SCAN relaxed in the DFT code, with the screening's full dependence on frequency and without spin–orbit coupling or phonons."], "structure": {"cell": {"a": 5.16}, "sites": [["Sr", "4a", 0, 0, 0], ["O", "4b", 0.5, 0.5, 0.5]], "relaxed_in": "r²SCAN", "starting_structure": "a measured one from the Crystallography Open Database"}, "values": {"band_gap_by_G₀W₀_from_r²SCAN_in_eV": 5.61, "least_direct_gap_by_G₀W₀_from_r²SCAN_in_eV": 5.74, "excess_of_the_least_direct_gap_over_the_band_gap_by_G₀W₀_from_r²SCAN_in_eV": 0.13}, "notes_on_the_results": {"notes": ["Band gap by G₀W₀: 5.61 eV, indirect, from Γ to X. The least direct gap is 5.74 eV, at X.", "In r²SCAN, G₀W₀'s two edge states lie 3.80 eV apart. With bare exact exchange in place of r²SCAN's exchange and correlation they would lie 13.1 eV apart, so screening takes back 7.5 eV. The quasiparticles' weights Z are 0.76 at the top and 0.85 at the bottom.", "Convergence: 128 k-points, with the screening and the empty bands cut off at 100 eV, give an unconverged 5.00 eV. Extrapolating the mesh, from 64 and 128 points, changes that by +0.02 eV. Extrapolating the basis, by runs with harder PAW files and cutoffs of up to 600 eV on a coarser mesh, changes it by +0.59 eV. The numerical error is about ±0.06 eV, mostly from the basis.", "Spin–orbit coupling changes r²SCAN's gap by under 0.02 eV."], "on_the_method": {"caveats": ["The numerical error is about ±0.06 eV, mostly from the basis."], "uncertainty_of_the_calculation": {"band gap": "0.06 eV"}}}, "run_times": {"this_calculation": ["G₀W₀@r²SCAN quasiparticle energies with their ground state, 6 runs (2 atoms): from 1 s (16 k-points, 86 bands, 100 eV screening cutoff) to 59 s (16 k-points, 1,154 bands, 600 eV screening cutoff) on 4 vCPUs (Intel Xeon), summing to 97 s.", "r²SCAN single point with band energies (2 atoms, 7×7×7 k-mesh, bands at 9 k-points): 1 s on 4 vCPUs (Intel Xeon).", "r²SCAN+SOC single point with band energies (2 atoms, 7×7×7 k-mesh, with a search for the band edges over many further k-points): 5 s on 4 vCPUs (Intel Xeon).", "Together these used 6.9 vCPU-minutes."]}}